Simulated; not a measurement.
{"formula": "Cr2Al", "space_group": "I4/mmm", "property": "electric field gradients and quadrupole couplings", "method": {"name": "r²SCAN", "program": "dft", "known_error": "In our tests on 74 crystals, none a known magnet or with a U, 83 quadrupole couplings lay typically 10% from the measured ones, but small ones can be far off, and in four salts with nearly degenerate d orbitals Fe's Mössbauer splittings were mostly 1.6 to 3 times too large."}, "notes": ["The gradients are for atoms at rest. Vzz is the tensor's principal value of largest size. A coupling is the size of eQVzz/h, for the isotope's tabulated quadrupole moment Q (Stone, IAEA, INDC(NDS)-0833, 2021).", "The gradients are those of the magnetic state, whose order, uneven filling of the orbitals or slight distortion can give a site a gradient or an asymmetry that the structure's symmetry forbids. Where it makes a site's atoms differ, the largest is given. An NQR line leaves out the hyperfine field of that order, which would split it.", "The remaining notes are on the crystal's structure and ground state.", "r²SCAN puts the magnetic metals Cr, Fe and Co too low in energy beside many of their compounds, so one that has been made can seem unstable, most of all where that element is among its competing phases.", "r²SCAN can give a metal moments that are too large, or that the real one lacks, and can choose the wrong order."], "caution": "Some of these results are doubtful; see the notes after them.", "structure": {"cell": {"a": 3.01, "c": 8.852}, "sites": [["Cr", "4e", 0, 0, 0.3253], ["Al", "2a", 0, 0, 0]], "relaxed_in": "r²SCAN", "starting_structure": "a calculated one from the Materials Project"}, "values": {"sites": {"Cr": {"Vzz_1e21_V_per_m2": -0.72, "asymmetry": 0.0, "isotope": "53Cr", "quadrupole_coupling_size_MHz": 2.63, "highest_NQR_line_MHz": 1.31}, "Al": {"Vzz_1e21_V_per_m2": -0.44, "asymmetry": 0.0, "Vzz_axis": "along c (towards a neighbouring Cr)", "isotope": "27Al", "quadrupole_coupling_size_MHz": 1.54, "highest_NQR_line_MHz": 0.463}}}, "ground_state": {"method": "r²SCAN", "program": "dft", "energy_above_hull_meV_per_atom": 15, "magnetic_order": "antiferromagnetic"}, "notes_on_the_results": {"notes": ["By Löwdin's projections, Al's p orbital along the axis of Vzz holds 0.89 electrons, and the two across it 0.80 each on average. These counts move charge from anions to cations, so they compare only between sites with like neighbours, and to about 0.03 electron. So small an imbalance says little about the gradient.", "At Cr, a coarser mesh of k-points may change the gradient by up to a quarter, or by 0.04 × 10²¹ V/m² where it is small."]}, "run_times": {"this_property": ["r²SCAN single point with electric field gradients, 2 runs (6 atoms, spin-polarised): 19 s (2,250 k-points) and 35 s (4,800 k-points) on 16 vCPUs.", "r²SCAN single point (6 atoms, 1,024 k-points, spin-polarised): 20 s on 4 vCPUs (Intel Xeon).", "Together these used 16 vCPU-minutes."]}}